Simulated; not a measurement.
{"formula": "Si", "space_group": "C2/m", "property": "electric field gradients and quadrupole couplings", "method": {"name": "r²SCAN", "program": "dft", "known_error": "In our tests on 74 crystals, 83 quadrupole couplings of various elements lay typically 10% from the measured ones, and within 25% four times in five, though small ones can be far off."}, "notes": ["The gradients are for atoms at rest. Vzz is the tensor's principal value of largest size. A site's number counts its element's sites in the structure's order."], "caution": "The crystal's structure or ground state is in some doubt; see the notes after the results.", "values": {"sites": {"Si1": {"Vzz_1e21_V_per_m2": -0.57, "asymmetry": 0.07, "Vzz_axis": "at 16° to its shortest bond (to Si)"}, "Si2": {"Vzz_1e21_V_per_m2": 1.02, "asymmetry": 0.47, "Vzz_axis": "at 70° to its shortest bond (to Si)"}, "Si3": {"Vzz_1e21_V_per_m2": 1.41, "asymmetry": 0.33, "Vzz_axis": "at 68° to its shortest bond (to Si)"}, "Si4": {"Vzz_1e21_V_per_m2": 0.77, "asymmetry": 0.24, "Vzz_axis": "at 68° to its shortest bond (to Si)"}}}, "structure": {"cell": {"a": 13.846, "b": 3.847, "c": 6.338, "beta": 96.8}, "sites": [["Si", "4i", 0.0556, 0, 0.3743], ["Si", "4i", 0.2128, 0, 0.5575], ["Si", "4i", 0.273, 0, 0.9146], ["Si", "4i", 0.441, 0, 0.8465]], "relaxed_in": "r²SCAN", "starting_structure": "a calculated one from the Alexandria database"}, "ground_state": {"method": "r²SCAN", "program": "dft", "energy_above_hull_meV_per_atom": 82, "magnetic_order": "none"}, "notes_on_the_results": {"notes": ["By Löwdin's projections, Si2's p orbital along the axis of Vzz holds 0.93 electrons, and the two across it 0.94 each on average; Si3's p orbital along the axis of Vzz holds 0.93 electrons, and the two across it 0.93 each on average; Si4's p orbital along the axis of Vzz holds 0.91 electrons, and the two across it 0.92 each on average. These counts move charge from anions to cations, so they compare only between sites with like neighbours, and to about 0.03 electron. In our tests an imbalance of under 0.2 electron followed the gradient poorly.", "The remaining notes are on the crystal's structure and ground state.", "Another structure of this formula, a measured one (COD 4104917) in space group Fd-3m, lies 82 meV per atom below the crystal.", "In r²SCAN, a gap as narrow as this crystal's is often half the real one, or less."]}, "run_times": {"this_property": ["r²SCAN single point with electric field gradients (8 atoms, 240 k-points): 5 s on 4 vCPUs (AMD EPYC).", "r²SCAN single point (8 atoms, 240 k-points): 9 s on 4 vCPUs (AMD EPYC).", "Together these used 56 vCPU-seconds."]}}